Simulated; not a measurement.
{"title": "A matched pair for the selective deposition of HfO₂: HfCp₂Cl₂, with no inhibitor, on Si₃N₄ and on SiO₂", "precursor": "HfCp₂Cl₂ [dichlorobis(cyclopentadienyl)hafnium]", "series": ["Selective deposition: HfCp₂Cl₂ [dichlorobis(cyclopentadienyl)hafnium], with no inhibitor, on two surfaces. The first is each member in turn, and the second is amorphous SiO₂ with 4.1 OH per nm²", "Selective deposition: each precursor, with no inhibitor, on two surfaces. The first is amorphous Si₃N₄ with 4.3 NH₂ and 4.3 NH per nm², and the second is amorphous SiO₂ with 4.1 OH per nm²"], "method": "Plane-wave PAW DFT, on periodic slabs. Learned potentials quenched any glass and proposed the poses and paths, and r²SCAN+rVV10 refined the lowest, so it gives the structures, bond lengths and charges. The other functionals' energies are single points on those structures, with hybrids only where the slab has a gap. A lower pose or path may exist, and only a few sorts of first reaction were searched.", "known_errors": "Such calculations failed our test of whether they predict a measured selectivity. A kinetic rule, which we fixed beforehand, turned their energies into a call of growth on one surface, on the other, or with no selectivity. It was right for 22 of 50 published cases (44%), where always saying “no selectivity” is right for 25. Of the 25 selective cases it got 6 and had 3 backwards, and it called 9 of the other 25 selective. Where all the functionals agreed it was right for 19 of 38. On 24 further cases it got 11, as does that same guess. This tests the slabs, the energies and that rule together, and says nothing of any one energy's accuracy. The simpler comparisons of rates that are given here weren't tested themselves, and neither they nor the methods' agreement should be read as a forecast of whether or where a film grows. Each surface is one small, ideal patch, which is taken to stay as it is. A rate is that of the most reactive site that was found, however scarce, so a face with few such sites can seem as reactive as one with many. Steps, grain boundaries, dirt, later reactions, the precursor's decomposition in the gas and the growth of nuclei are left out, so a ratio of first steps' rates isn't a film's selectivity. This method's transition states missed our check against measurements: r²SCAN+rVV10 put 18 of 19, mostly of small molecules on silicon and metals, lower against the gas than experiments do, and was off by 0.38 eV on average (76% of their mean size, or 3.7 decades in a rate at 250 °C), and rev-vdW-DF2 by 0.30 eV (59%). A second check judged r²SCAN+rVV10's mean errors by pass marks that we fixed beforehand. Its measurements are mostly of small molecules, and its desorptions mostly of weakly bound ones, near 200 K. The 55 free-energy barriers to desorption from metals were 22% off, mostly too high, which passes, but is no better than guessing one value for all (rev-vdW-DF2 was 30% off, mostly too low, and misses). Without Au and Ag r²SCAN+rVV10's error is 32%, which would miss. The 31 on bare oxides and graphite were 18% off, which passes (rev-vdW-DF2 was 29% off, and misses). The 20 prefactors of desorption were 1.5 decades off, mostly too high, which only just passes, but is no better than guessing one value for all. The 16 free-energy barriers to a first reaction on metals were 26% off, mostly too low, which misses (rev-vdW-DF2 was 26% off, mostly too low, and misses). The 14 free-energy barriers to a layer's decomposition on metals were 51% off, mostly too high, which misses, and is no better than guessing one value for all (rev-vdW-DF2 was 50% off, and misses). The worst was four times too high, in a perfect layer that left its fragments no free site, and 3 more layers gave no value. The 10 chances that a precursor reacts at a collision were 4.2 decades off, too high in 8, which misses, and is no better than guessing one value for all (rev-vdW-DF2 was 4.0 decades off, too high in 8, and misses). About half of those references are our estimates from the dose that saturates a face, whereas the calculation is for its best site. The 12 chances that H₂ or CH₄ reacts at a collision with a metal were 1.6 decades off, too high in 12, which passes (rev-vdW-DF2 was 1.0 decades off, too high in 10, and passes). The 43 full layers' densities were 27% off, which misses. On metals the outcome was right for 42 of 43 molecules that react on heating, and 18 of 27 that leave whole, which misses. Another 5 of its slowest cases hadn't ended. No rate was checked for a precursor of Mo, Ru or Hf, on a native oxide, or for any precursor on a layer. The Si₃N₄ slab isn't in its lowest form. The values here count from the slab as it was prepared, unless they say otherwise. The SiO₂ slab isn't in its lowest form. The values here count from the slab as it was prepared, unless they say otherwise.", "definitions": "Energies are electronic ones, in eV, with no zero-point term. A binding energy, a top and a reaction energy count from the surface and the molecule apart, and are negative where they lie lower. A reaction's top is its highest saddle, or what stands in for one, and its products may lie higher still. Its barrier is that top above the whole molecule's bound state, as it's given. No barrier was searched between that state and the gas or a path's start, so the desorption barrier is taken as the binding's size. A reaction's values are those of the site where its path was followed, and its product may lie lower at another. A table of the fastest reaction's rates takes each method's own fastest at each temperature. A star marks what is bound to the surface, and ·H a molecule or ligand that has taken up a hydrogen.", "rates": {"about": "Rates are by transition-state theory, from each named method's energies on r²SCAN+rVV10's structures, with a value for each temperature. The spread is the range of the methods' logarithms. rev-vdW-DF2 and optB88-vdW are close kin, so their agreement shows little. Gases are ideal, with their translation, rigid rotation, symmetry number and spin. Calculated vibrations are r²SCAN+rVV10's harmonic ones, of the whole molecule and of the surface's light atoms that it engages. A small imaginary one counts as real, and any under 50 cm⁻¹ is raised to that. Estimated vibrations come from a rule of ours, which turns a gas's rigid motions into soft vibrations and is fitted to calculated ones, so their prefactors are only typical ones. On 919 calculated states, most of them outside that fit, it misses the free energy's thermal part by 12% on average (about 13-fold in a rate at 280 °C), and by far more with bulky ligands, so it's shifted to match a like calculated state where there is one. Every site is taken to cover 0.2 nm², to match the calculated one, to ignore its neighbours and to trap each molecule that strikes it while it's empty. Desorption follows from that by detailed balance. “At once” marks a constant over kT/h, about 10¹³ s⁻¹, where this theory fails and no spread is given. A reaction's rate is how fast an unreacted site is converted for good, if that were its only reaction. A product can fall back until its by-product leaves, or until a further step uses it up, which is assumed to take a second. Only the time that a site spends unreacted is counted, so a rate can exceed that step's. The rate includes the wait for a molecule, so it can't exceed the collisions, and methods that all reach that limit may still differ on the barrier. Tunnelling, other conformers and a weakly bound molecule's free gliding are left out, so the spread isn't the whole error. These are single steps on an ideal face, and not rates of growth.", "celsius": [150, 250, 350], "pressures_Pa": {"precursor": 10}}, "surfaces": {"Si₃N₄": {"is": "amorphous Si₃N₄ with 4.3 NH₂ and 4.3 NH per nm²", "note": "This is one patch of 1.2 nm² of one glass, whose sites differ from each other and from other patches'. Its top has tetrahedra that share an edge, which may be unusually reactive.", "its_form_here": "These are the values of another form of the surface, 0.02 eV below the prepared one in r²SCAN+rVV10, to which it relaxed once a molecule was taken off.", "slab's_band_edges_from_the_vacuum_eV": {"r²SCAN+rVV10": {"highest_filled": -4.76, "lowest_empty": -0.85}, "HSE06-D3(BJ)": {"highest_filled": -5.39, "lowest_empty": -0.79}}}, "SiO₂": {"is": "amorphous SiO₂ with 4.1 OH per nm²", "note": "This is one patch of 1.5 nm² of one glass, whose sites differ from each other and from other patches'. It has strained small rings, and hollows about 5 Å deep.", "its_form_here": "These are the values of another form of the surface, 0.02 eV below the prepared one in r²SCAN+rVV10, to which it relaxed once a molecule was taken off.", "slab's_band_edges_from_the_vacuum_eV": {"r²SCAN+rVV10": {"highest_filled": -7.93, "lowest_empty": -1.73}, "HSE06-D3(BJ)": {"highest_filled": -8.87, "lowest_empty": -1.55}}}}, "precursor_on_the_clean_surfaces": {"Si₃N₄": {"cell": "1.16 nm², 105 atoms before the gas, 1×1 k-points and 510 eV", "whole_molecule": {"held_by": "no bond or hydrogen bond, going by distances", "shortest_distances_Å": {"its C to the face's H": 2.35}, "bader_charge_of_the_bound_molecule_e": -0.03, "binding_energy_eV": {"r²SCAN+rVV10": -0.97, "rev-vdW-DF2": -0.85, "optB88-vdW": -1.08, "HSE06-D3(BJ)": -1.12, "ωB97M-V": -1.09, "spread": "0.27 eV (28%)"}, "vibrations": "calculated", "desorption": {"log10_prefactor_per_second_at_250_C": 17.8, "log10_rate_constant_per_second": {"r²SCAN+rVV10": [7.6, 9.6, 10.9], "rev-vdW-DF2": [9.0, 10.7, 11.8], "optB88-vdW": [6.2, 8.4, 9.9], "HSE06-D3(BJ)": [5.7, 8.1, 9.6], "ωB97M-V": [6.2, 8.4, 9.9], "spread": [3.3, 2.6, 2.2]}}}, "fastest_reaction_by_r²SCAN+rVV10_at_250_C": {"equation": "N–H* + HfCp₂Cl₂ → N–Hf(C₅H₅)₂Cl* + HCl", "sort": "exchange of its Cl with the face's N–H", "lengths_at_its_top_Å": {"N–H, parting": 1.49, "Hf–Cl, parting": 2.65, "Hf–N, forming": 2.22}, "barrier_eV": {"r²SCAN+rVV10": 0.95, "rev-vdW-DF2": 0.91, "optB88-vdW": 0.96, "HSE06-D3(BJ)": 0.92, "ωB97M-V": 1.05, "spread": "0.14 eV (15%)"}, "top_eV": {"r²SCAN+rVV10": -0.01, "rev-vdW-DF2": 0.05, "optB88-vdW": -0.13, "HSE06-D3(BJ)": -0.2, "ωB97M-V": -0.04, "spread": "0.25 eV"}, "reaction_energy_with_the_by_product_in_the_gas_eV": {"r²SCAN+rVV10": 0.54, "rev-vdW-DF2": 0.53, "optB88-vdW": 0.36, "HSE06-D3(BJ)": 0.37, "ωB97M-V": 0.43, "spread": "0.18 eV (33%)"}, "vibrations": "calculated", "log10_prefactor_per_second_at_250_C": 11.5, "notes_on_the_results": {"doubts": ["At its path's end the HCl has given its proton to another atom, so its desorption energy includes its forming again."]}}, "other_reactions": [{"equation": "N–H* + HfCp₂Cl₂ → N–Hf(C₅H₅)Cl₂* + CpH", "doubts": ["Some of these results are doubtful; see the notes after them."], "r²SCAN+rVV10": {"top_eV": 0.83, "reaction_energy_with_the_by_product_in_the_gas_eV": 0.75, "the_same_with_the_product_settled_to_a_lower_form_which_the_rates_do_not_use_eV": 0.08}, "notes_on_the_results": {"doubts": ["A stretch of its way has no located saddle, and a higher one may lie there."]}}]}, "SiO₂": {"cell": "1.45 nm², 101 atoms before the gas, 1×1 k-points and 540 eV", "whole_molecule": {"held_by": "1 hydrogen bond between its Cl and the face's H", "shortest_distances_Å": {"its Cl to the face's H": 2.09}, "bader_charge_of_the_bound_molecule_e": 0.07, "binding_energy_eV": {"r²SCAN+rVV10": -1.31, "rev-vdW-DF2": -1.22, "optB88-vdW": -1.56, "HSE06-D3(BJ)": -1.51, "ωB97M-V": -1.39, "spread": "0.34 eV (26%)"}, "vibrations": "calculated", "desorption": {"log10_prefactor_per_second_at_250_C": 18.4, "log10_rate_constant_per_second": {"r²SCAN+rVV10": [4.0, 6.7, 8.6], "rev-vdW-DF2": [5.1, 7.6, 9.3], "optB88-vdW": [1.0, 4.3, 6.6], "HSE06-D3(BJ)": [1.6, 4.8, 7.0], "ωB97M-V": [3.0, 6.0, 7.9], "spread": [4.1, 3.3, 2.7]}}}, "fastest_reaction_by_r²SCAN+rVV10_at_250_C": {"equation": "O–H* + HfCp₂Cl₂ → O–Hf(C₅H₅)₂Cl* + HCl", "sort": "exchange of its Cl with the face's O–H", "lengths_at_its_top_Å": {"O–H, parting": 1.08, "H–Cl, forming": 1.72, "Hf–O, forming": 2.19}, "barrier_eV": {"r²SCAN+rVV10": 0.87, "rev-vdW-DF2": 0.93, "optB88-vdW": 1.03, "HSE06-D3(BJ)": 1.04, "ωB97M-V": 0.96, "spread": "0.17 eV (20%)"}, "top_eV": {"r²SCAN+rVV10": -0.45, "rev-vdW-DF2": -0.29, "optB88-vdW": -0.53, "HSE06-D3(BJ)": -0.47, "ωB97M-V": -0.43, "spread": "0.24 eV (53%)"}, "reaction_energy_with_the_by_product_in_the_gas_eV": {"r²SCAN+rVV10": -0.23, "rev-vdW-DF2": -0.16, "optB88-vdW": -0.34, "HSE06-D3(BJ)": -0.26, "ωB97M-V": -0.26, "spread": "0.18 eV (78%)"}, "vibrations": "calculated", "log10_prefactor_per_second_at_250_C": 11.3, "notes_on_the_results": {"doubts": ["A path with a saddle 0.41 eV lower was passed over, for its poorer product or its other stages."]}}, "other_reactions": [{"equation": "O–H* + HfCp₂Cl₂ → O–Hf(C₅H₅)Cl₂* + CpH", "r²SCAN+rVV10": {"top_eV": 0.07, "reaction_energy_with_the_by_product_in_the_gas_eV": -0.76}, "notes_on_the_results": {"doubts": ["A neighbouring proton served, and at the path's end its group hasn't got the reacting group's own in return."]}}]}}, "comparison": {"about": "These are calculated steps on ideal slabs, and no forecast of whether or where a film grows, even where the methods agree. A rule that we built on such steps called 22 of 50 published cases of selective deposition rightly (44%), where always saying “no selectivity” gets 25. What follows comes from the same states as the rates above. The precursor's uptake is how often an empty site gains it for at least a second. Where the bound molecule stays that long, every collision is assumed to count, less any that a calculated saddle before that state turns back. Otherwise it's the collisions times the chance of its likeliest reaction that leaves its central atom there. It has a range where a product can fall back or carry that atom off, or where the whole molecule, if it ignored its neighbours, would fill most sites but leaves within a second, as the further step that uses that state up takes a second or no time. Where r²SCAN+rVV10 has a by-product leave within that second, its calculated exit is the further step, and gives no range.", "log10_of_the_precursor's_uptake_on_Si₃N₄_over_that_on_SiO₂": {"r²SCAN+rVV10": ["-8.2 to -6.1", -4.2, -3.1], "rev-vdW-DF2": [-4.2, -2.8, -2.1], "optB88-vdW": ["-6.1 to -5.0", -3.5, -2.6], "HSE06-D3(BJ)": ["-6.1 to -4.3", -2.7, -1.7], "ωB97M-V": ["-6.9 to -4.7", -3.3, -2.5], "spread": [4.0, 1.5, 1.4]}, "at_250_C": "By r²SCAN+rVV10, on Si₃N₄ the precursor is taken up by reacting (N–H* + HfCp₂Cl₂ → N–Hf(C₅H₅)₂Cl* + HCl), at about 10^-3 s⁻¹. On SiO₂ the precursor is taken up by reacting (O–H* + HfCp₂Cl₂ → O–Hf(C₅H₅)₂Cl* + HCl), at about 10^1 s⁻¹. On SiO₂ that reaction may have an easier way than the one that is given, so the rate may be too low. Its calculated uptake is at least tenfold faster on SiO₂ by all 5 methods."}, "run_times": {"about": "Measured hours of all the calculations that this pair draws on, most of which other records share. A card is a GPU.", "programs": ["dft", "dft", "PET-MAD-S 1.6.0", "simple-dftd3 1.7"], "r²SCAN+rVV10": {"core_hours": 173.06, "card_hours": 0.43}, "rev-vdW-DF2": {"core_hours": 7.07}, "optB88-vdW": {"core_hours": 7.76}, "HSE06-D3(BJ)": {"core_hours": 0.22, "card_hours": 0.11}, "ωB97M-V": {"core_hours": 0.6, "card_hours": 0.24}, "searches, and other runs": {"core_hours": 158.98, "card_hours": 0.16}}}